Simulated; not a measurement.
{"formula": "CsKTe5", "space_group": "Cm", "property": "effective masses", "method": {"name": "r²SCAN+rVV10 without spin–orbit coupling or phonons, as the bare bands' conductivity masses, averaged over each edge's carriers at 300 K", "program": "The DFT code and BoltzTraP2 26.3.1", "known_error": "In our tests against HSE06 with spin–orbit coupling, r²SCAN's mean masses were 8% off for the electrons of 12 semiconductors and 13% off for the holes of nine, which were mostly too light."}, "notes": ["A carrier's mass is the harmonic mean over directions.", "The distance to the next band is the least at one k-point, among the states within 0.1 eV of the edge.", "Spin–orbit coupling on its heavy atoms can change the masses markedly.", "Coordinates of k are in the reciprocal axes of the conventional cell.", "The remaining notes are on the crystal's structure and ground state.", "Without spin–orbit coupling, a narrow gap in r²SCAN+rVV10 of a compound of Sb, Te, Hg or Tl can be too wide as well as too narrow."], "values": {"electron_mass_mₑ": 0.24, "electron_masses_by_direction_mₑ": {"at 25° from [101]": 0.084, "at 16° from [10−1]": 2.4, "along b": 3.1}, "electron_density_of_states_mass_mₑ": 1.3, "effective_density_of_conduction_states_at_300_K_per_cm3": 3.6e+19, "conduction_bottom_at": "near k = (0.91, 0.42, −0.45)", "distance_to_the_next_conduction_band_eV": 0.56, "hole_mass_mₑ": 0.37, "hole_masses_by_direction_mₑ": {"along b": 0.21, "at 12° from the normal to the ab plane": 0.47, "at 12° from a": 0.89}, "hole_density_of_states_mass_mₑ": 0.42, "effective_density_of_valence_states_at_300_K_per_cm3": 6.9e+18, "valence_top_at": "Γ", "distance_to_the_next_valence_band_eV": 0.83}, "structure": {"cell": {"a": 11.777, "b": 9.157, "c": 5.759, "beta": 117.2}, "sites": [["Cs", "2a", 0, 0, 0], ["K", "2a", 0.3658, 0, 0.7135], ["Te", "2a", 0.6833, 0, 0.358], ["Te", "4b", 0.092, 0.2643, 0.6028], ["Te", "4b", 0.2776, 0.2567, 0.1234]], "relaxed_in": "r²SCAN+rVV10", "starting_structure": "a calculated one from the Open Quantum Materials Database"}, "ground_state": {"method": "r²SCAN+rVV10", "program": "dft", "energy_above_hull_meV_per_atom": 12, "magnetic_order": "none"}, "run_times": {"this_property": ["r²SCAN+rVV10 single point with band energies, 6 runs (7 atoms, 105 k-points): from 9 s (bands at 264 k-points) to 27 s (bands at 219 k-points) on 16 vCPUs, summing to 96 s.", "r²SCAN+rVV10 single point with band energies (7 atoms, 105 k-points, bands at 1 k-point): 14 s on 4 vCPUs (Intel Xeon).", "BoltzTraP2, band interpolation and Boltzmann transport (7 atoms, 3 bands, 797 irreducible k-points): 22 s on 4 vCPUs (AMD EPYC).", "Together these used 28 vCPU-minutes."]}}